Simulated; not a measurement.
{"step": "Ta(N(CH3)2)(NH3)* → Ta(NH3)* + N(CH3)2*", "face": "ε-TaN(10-11)", "about": "Part of a network of reactions for the thermal atomic layer deposition of TaN on itself. The slab was cut from the crystal at rev-vdW-DF2's lattice (a = 5.210, c = 2.913 Å), and is 9.2 Å thick, with its lowest 58% of atoms held and N outermost. In rev-vdW-DF2 it had the lowest surface energy of 12 endings with the film's own formula, of 4 low-index faces that aren't polar, each in its smallest cell. In rev-vdW-DF2's tests of this slab with Cl, CO and an adatom, a finer k-mesh than the energies' moved an energy of adsorption by up to 0.02 eV (0.7%), a wider cell (where the site was the same) by 0.006 eV (0.3%), and more held layers by 0.03 eV (1.1%), where the percentages are of those energies' mean size. Vibrations are taken on a rigid slab, so by the reduced mass the stretch of a bond to one of its N, other than H's, can be a quarter or more too low. The film is taken to be this form of the crystal, though it may grow in another, or be amorphous.", "method": "Plane-wave PAW DFT in our DFT code. rev-vdW-DF2 made the structures and vibrations, from starts that learned potentials proposed, and r²SCAN+rVV10, optB88-vdW and RPBE are single points on those structures. optB88-vdW is close kin to rev-vdW-DF2, so their agreement shows little, and RPBE has no dispersion, so it binds large fragments too weakly. A star marks what is adsorbed. Each fragment is alone in its cell on a clean face, where a film that grows is crowded and rough. Energies are electronic, with no zero-point energy unless they say so. The slab is Ta48N48, with its lowest 56 atoms held, in a cell of 1.12 nm² by 27.5 Å, with a dipole correction. Its k-mesh is 2×2 shifted for structures and 3×3 shifted for energies, which are extrapolated from a Gaussian smearing of 0.2 eV. Each energy had a search for lower electronic states. rev-vdW-DF2's also tested for a magnet, and the other methods have spin only where it found one. Wavenumbers are with the slab held still, so by the reduced mass the stretch of a bond to one of its atoms is too low, by up to about half where that atom is much the lighter. Reactants and products are each at their lowest found, and apart, from runs that aren't among those timed here. Atoms count as bonded within 1.22 times the sum of their covalent radii plus 0.1 Å, and hollows of different stacking aren't told apart.", "search": "The learned potential PET-MAD began 18 scans and 40 guesses with the bonds half made, and refined the lowest, which it also tried at 24 other places. Another learned potential climbed from 32 copies of the lowest tops. DFT tried 3 of the lowest paths, and a lower one may exist. Moves between sites and conformers are taken to be faster than the step. One calculator jumped between all these structures, which is the likely cause of any warning on its trajectory's energy.", "known_errors": ["Against 15 barriers of small molecules on Ru, Rh, Ir and NiAl, derived from measurements (three are those of functionals that match molecular beams, one of them RPBE), the mean absolute error was 0.41 eV (46% of the mean size) in rev-vdW-DF2, 0.50 (55%) in r²SCAN+rVV10, 0.35 (39%) in optB88-vdW and 0.16 (18%) in RPBE. On average rev-vdW-DF2 put the 7 from the gas 0.56 eV (77%) too low, the 5 splittings on the surface 0.29 eV (31%) too low and the 3 recombinations 0.28 eV (22%) too high. In rev-vdW-DF2, 29 differences between them of over 0.2 eV (0.87 on average) were 58% off, and 86% had the right sign. So rev-vdW-DF2 missed our pass mark (0.2 eV and 25%, with differences under 50% off and 85% right in sign). RPBE met it. Trends between faces are barely tested. No measured case had a halogen, a precursor or a large ligand, or was on Mo or a silicide.", "In all 26 whole reactions that were checked against tabulated enthalpies (of metal halides, carbonyls and RuO₄), all four methods put the way from the gaseous precursor to the film too far uphill, by a mean 1.6 to 1.9 eV a molecule (47% to 57% of the mean size). Their spread doesn't show this error, and how it's shared among the steps is unknown.", "A random 162 steps were searched again on PET-MAD alone, about three times as hard and from another seed. In rev-vdW-DF2 its top was over 0.1 eV lower (about 14% of a typical barrier) in 24, and that much higher in 11. Only 10 of the lower ones were converged saddles that lead to the products, and those were at most 0.5 eV lower.", "As a test of the program alone, VASP made r²SCAN+rVV10 single points on the same structures for 1099 steps of smaller fragments without spin. Its barriers differed from our DFT code's by a mean 0.004 eV (0.6% of their mean size), and by at most 0.03."], "outcome": "The top is a saddle that was converged on DFT's forces, with a negative curvature along its mode. DFT relaxations from its two sides gave the structures before and after it. Those could stop at 0.05 eV/Å, so either may be a shelf and no true minimum.", "top_above_the_reactants_eV": {"rev-vdW-DF2": 0.86, "r²SCAN+rVV10": 0.94, "optB88-vdW": 0.84, "RPBE": 0.91, "range": "0.10 eV, 11% of their mean size (0.10 eV without RPBE)"}, "reaction_energy_eV": {"rev-vdW-DF2": 0.1, "r²SCAN+rVV10": 0.15, "optB88-vdW": 0.09, "RPBE": 0.18, "range": "0.09 eV, 69% of their mean size (0.06 eV without RPBE)", "signs": "agree"}, "rates": {"about": "By transition-state theory, at kT/h over the highest in free energy of the top and the two sides, with no tunnelling, diffusion or count of equivalent paths. Where two fragments meet, a constant is per site, and is to be multiplied by both coverages. The adsorbate's atoms vibrate harmonically on a rigid slab, with imaginary modes and those under 50 cm⁻¹ raised to that, which understates the entropy of what is loosely bound.", "°C": [200, 300, 400], "forward": {"rev-vdW-DF2_zero_point_change_to_the_top_eV": -0.02, "rev-vdW-DF2_prefactor_over_the_top_at_300_°C_per_s": "3.2e+12", "log10_rate_constant_per_s": {"rev-vdW-DF2": [3.6, 5.2, 6.3], "r²SCAN+rVV10": [2.7, 4.4, 5.7], "optB88-vdW": [3.8, 5.3, 6.4], "RPBE": [3.0, 4.7, 5.9], "range": [1.1, 0.9, 0.7], "range_without_RPBE": [1.1, 0.9, 0.7]}}, "backward": {"rev-vdW-DF2_zero_point_change_to_the_top_eV": -0.02, "rev-vdW-DF2_prefactor_over_the_top_at_300_°C_per_s": "2.7e+12", "log10_rate_constant_per_s": {"rev-vdW-DF2": [4.5, 5.9, 6.9], "r²SCAN+rVV10": [4.3, 5.7, 6.7], "optB88-vdW": [4.6, 6.0, 7.0], "RPBE": [4.8, 6.1, 7.1], "range": [0.5, 0.4, 0.4], "range_without_RPBE": [0.3, 0.3, 0.3]}}}, "in_rev-vdW-DF2": {"apart": {"Ta(N(CH3)2)(NH3)*": "Ta to 2 N and 4 Ta", "Ta(NH3)*": "Ta to 2 N and 4 Ta", "N(CH3)2*": "N to 1 Ta"}, "along_the_path": {"before": {"eV_against_the_top_on_the_structures_mesh": -0.2, "parting_Ta1–N6_Å": 2.28, "bonded": "Ta to 2 N and 5 Ta; N to 1 Ta"}, "top": {"eV_against_the_top_on_the_structures_mesh": 0.0, "parting_Ta1–N6_Å": 2.94, "bonded": "Ta to 2 N and 5 Ta; N to 1 Ta"}, "after": {"eV_against_the_top_on_the_structures_mesh": -0.65, "parting_Ta1–N6_Å": 4.05, "bonded": "Ta to 2 N and 4 Ta; N to 1 Ta"}}, "at_the_top": {"bonds_to_the_slab_Å": {"Ta1–N(s)": [2.03, 2.06], "Ta1–Ta(s)": [2.65, 3.04, 3.13, 3.41, 3.58], "N6–Ta(s)": [2.16]}, "own_bonds_Å": {"C2–N6": 1.46, "N6–C7": 1.47, "Ta1–N11": 2.29}, "bader_charge_e": 0.59, "bader_charges_e": {"Ta1": 1.15, "C2": 0.31, "N6": -1.15, "C7": 0.31, "N11": -1.1}, "work_function_eV": {"clean": 4.28, "with_it": 2.81}, "d_band_centre_of_the_bonded_atoms_when_clean_eV": 0.92, "largest_move_of_a_slab_atom_Å": 0.26, "wavenumbers_cm-1": "93i 52 62 80 84 98 130 133 189 203 234 266 279 299 354 489 537 561 908 1024 1070 1106 1113 1181 1193 1369 1392 1405 1427 1437 1453 1575 1589 2807 2838 2871 2879 2909 3025 3301 3398 3423", "structure_Å": "Ta1 0.00 0.00 0.93; C2 -3.26 0.76 2.23; H3 -2.92 0.36 3.21; H4 -4.25 1.24 2.41; H5 -3.42 -0.09 1.55; N6 -2.28 1.69 1.67; C7 -1.92 2.67 2.70; H8 -1.13 3.34 2.32; H9 -1.56 2.16 3.61; H10 -2.78 3.30 3.00; N11 -0.16 -0.67 3.11; H12 -1.11 -0.93 3.40; H13 0.42 -1.51 3.16; H14 0.21 -0.01 3.81; Ta(s) -1.30 -0.25 -1.36; Ta(s) 0.66 -2.84 -0.84; Ta(s) 0.67 2.34 -0.89; N(s) 0.73 0.30 -0.98; Ta(s) 2.80 -0.26 -0.46; Ta(s) -2.40 2.31 -0.39; N(s) -0.81 -1.71 0.21"}}, "run_times": ["a search for a fragment's poses with the learned potential PET-MAD (110 atoms): 1,008 s on 16 vCPUs (Intel Xeon).", "a search for a step's saddles with the learned potential PET-MAD (110 atoms): 2,933 s on 16 vCPUs (AMD EPYC).", "rev-vdW-DF2 search for a saddle and its ends in our DFT code, with the learned potential PET-MAD choosing the steps, 2 runs (110 atoms): 2,196 to 3,691 s each on 16 vCPUs (AMD EPYC, Intel Xeon).", "rev-vdW-DF2 relaxation of a slab in our DFT code (96 atoms): 72 s on 16 vCPUs (AMD EPYC).", "rev-vdW-DF2 single point on a slab in our DFT code, with a search for lower electronic states, 3 runs (96 to 110 atoms): 88 to 1,178 s each on 16 vCPUs (AMD EPYC, Intel Xeon).", "r²SCAN+rVV10 single point on a slab in our DFT code, with a search for lower electronic states, 2 runs (96 to 110 atoms): 280 to 418 s each on 16 vCPUs (AMD EPYC).", "optB88-vdW single point on a slab in our DFT code, with a search for lower electronic states, 2 runs (96 to 110 atoms): 127 to 145 s each on 16 vCPUs (AMD EPYC, Intel Xeon).", "RPBE single point on a slab in our DFT code, with a search for lower electronic states, 2 runs (96 to 110 atoms): 103 to 278 s each on 16 vCPUs (Intel Xeon).", "searches for saddles and their ends with a learned potential, and not DFT (110 atoms): 39 s on one shared H100.", "rev-vdW-DF2 force constants of an adsorbate by finite differences in our DFT code, 3 runs (110 atoms): 1,356 to 2,935 s each on 16 vCPUs (AMD EPYC, Intel Xeon)."]}